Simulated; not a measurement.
{"formula": "Y2PtAl8", "space_group": "P4/mmm", "property": "plasma frequency and Fermi velocity", "method": {"name": "r²SCAN", "program": "The DFT code and BoltzTraP2 26.3.1", "known_error": "In our tests on 28 metals, its plasma frequencies missed the measured ones by 13% in the median and were mostly too high, most of all in the magnets Fe and FeSn, at 1.7 and 2.6 times the measured."}, "notes": ["BoltzTraP2 interpolated the bands from 1632 irreducible k-points. The sums over the Fermi surface are at 300 K, without spin–orbit coupling. The plasma frequency is Drude's, unscreened. All electrons are taken to have one mean free path λ, which isn't calculated. Correlations that make electrons heavier are left out."], "structure": {"cell": {"a": 4.284, "c": 11.135}, "sites": [["Y", "2g", 0, 0, 0.3113], ["Pt", "1a", 0, 0, 0], ["Al", "2e", 0, 0.5, 0.5], ["Al", "2h", 0.5, 0.5, 0.3033], ["Al", "4i", 0, 0.5, 0.1243]], "relaxed_in": "r²SCAN", "starting_structure": "a calculated one from the Alexandria database"}, "values": {"plasma_frequency_eV": 4.92, "rms_fermi_velocity_1e5_m_per_s": 7.83, "resistivity_times_mean_free_path_1e-16_ohm_m2": 16.7, "lowest_plasma_frequency_eV": 2.98, "highest_plasma_frequency_eV": 5.64, "resistivity_times_mean_free_path_along_best_axis_1e-16_ohm_m2": 13.1, "resistivity_times_mean_free_path_along_worst_axis_1e-16_ohm_m2": 36.4}, "ground_state": {"method": "r²SCAN", "program": "dft", "energy_above_hull_meV_per_atom": 42, "magnetic_order": "none"}, "notes_on_the_results": {"notes": ["The plasma frequency is 5.64 eV in the ab plane and 2.98 along c, with a root mean square of 4.92. On their own k-mesh, these sums have 0.28 states per eV and atom at the Fermi level.", "The resistivity times λ is 13.1 × 10⁻¹⁶ Ω m² in the ab plane and 36.4 along c, with a harmonic mean of 16.7."]}, "run_times": {"this_property": ["r²SCAN single point with band energies (11 atoms, 256 k-points, bands at 50 k-points): 15 s on 4 vCPUs (AMD EPYC).", "r²SCAN single point with band energies, 8 runs (11 atoms, 256 k-points): from 7 s (bands at 105 k-points) to 25 s (bands at 1,632 k-points) on 16 vCPUs (AMD EPYC), summing to 99 s.", "BoltzTraP2, band interpolation and Boltzmann transport, 5 runs (11 atoms, 5 bands): from 7 s (50 irreducible k-points) to 21 s (1,632 irreducible k-points) on 4 vCPUs (AMD EPYC), summing to 52 s.", "Together these used 31 vCPU-minutes."]}}